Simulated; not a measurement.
{"formula": "Li8N2Te", "space_group": "I4_1md", "property": "Seebeck coefficient against doping and temperature", "of": {"carriers": "holes"}, "method": {"name": "Boltzmann equation at a constant relaxation time, on r²SCAN's bands with spin–orbit coupling", "program": "The DFT code and BoltzTraP2 26.3.1", "known_error": "In our only tests with gaps over 1 eV in r²SCAN, on three oxides and TiCoSb, whose gaps reach 2.2 eV, it fell short of all 14 measured coefficients, typically by a third."}, "notes": ["BoltzTraP2 interpolated the bands from 235 k-points that symmetry leaves distinct, and misses further points near the edges by about 2 meV.", "Each mass is that of one parabolic band with as many holes and the same conductivity or Seebeck coefficient.", "The values without an axis are for grains of all orientations side by side.", "While one sign of carrier conducts, the coefficient depends on how the relaxation time changes with energy, and not on its length. The second set of values has scattering in proportion to the density of states, which in doped crystals missed measurements by more, nearly always falling short, and sometimes had the wrong sign.", "Doping only moves the Fermi level in the static crystal's bands, which is crude at 10²¹ per cm³. Phonon drag and polarons are left out, and whether the crystal can be so doped or so heated isn't calculated.", "The remaining notes are on the crystal's structure and ground state.", "The gap in r²SCAN is typically 20 to 30% too narrow, by our tests."], "caution": "Some of these results are doubtful; see the notes after them.", "values": {"net_doping_per_cm3": [1e+18, 1e+19, 1e+20, 1e+21], "seebeck_coefficient_microvolt_per_K": {"300 K": [629, 432, 244, 103], "600 K": [754, 556, 360, 182], "900 K": [809, 610, 413, 221]}, "seebeck_coefficient_with_scattering_by_density_of_states_microvolt_per_K": {"300 K": [530, 334, 154, 13], "600 K": [660, 462, 267, 100], "900 K": [749, 551, 355, 180]}, "seebeck_coefficient_by_axis_microvolt_per_K": {"a": {"300 K": [627, 429, 240, 96], "600 K": [752, 554, 358, 182], "900 K": [810, 612, 415, 224]}, "c": {"300 K": [632, 436, 251, 115], "600 K": [758, 560, 364, 183], "900 K": [806, 608, 410, 216]}}, "conductivity_over_relaxation_time_1e18_per_ohm_m_s": {"300 K": [0.012, 0.12, 1.1, 8.0], "600 K": [0.0071, 0.071, 0.7, 5.8], "900 K": [0.0051, 0.051, 0.51, 4.6]}, "conductivity_over_relaxation_time_by_axis_1e18_per_ohm_m_s": {"a": {"300 K": [0.011, 0.11, 1.1, 7.2], "600 K": [0.0066, 0.065, 0.64, 5.3], "900 K": [0.0047, 0.047, 0.46, 4.2]}, "c": {"300 K": [0.013, 0.13, 1.2, 9.5], "600 K": [0.0083, 0.082, 0.81, 6.9], "900 K": [0.0059, 0.059, 0.59, 5.3]}}, "fermi_level_below_the_valence_band_top_eV": {"300 K": [-0.12, -0.06, 0.01, 0.1], "600 K": [-0.32, -0.2, -0.08, 0.05], "900 K": [-0.55, -0.37, -0.19, 0.0]}, "conductivity_mass_in_electron_masses": {"300 K": [2.4, 2.4, 2.5, 3.5], "600 K": [4.0, 4.0, 4.1, 4.8], "900 K": [5.5, 5.5, 5.6, 6.1]}, "seebeck_mass_in_electron_masses": {"300 K": [2.9, 2.9, 3.0, 3.7], "600 K": [3.8, 3.8, 3.8, 4.1], "900 K": [3.8, 3.8, 3.8, 3.8]}, "highest_power_factor_over_relaxation_time_1e10_W_per_m_K2_s": {"300 K": 8.7, "600 K": 19, "900 K": 22}, "doping_at_that_power_factor_per_cm3": {"300 K": 5e+20, "600 K": 1e+21, "900 K": 1e+21}, "seebeck_coefficient_at_that_power_factor_microvolt_per_K": {"300 K": 136, "600 K": 182, "900 K": 221}, "gap_of_these_bands_eV": 2.93}, "structure": {"cell": {"a": 7.167, "c": 10.191}, "sites": [["Li", "4a", 0, 0, 0], ["Li", "4a", 0, 0, 0.4178], ["Li", "8b", 0, 0.1542, 0.1845], ["Li", "16c", 0.1861, 0.2456, 0.5476], ["N", "8b", 0, 0.269, 0.3759], ["Te", "4a", 0, 0, 0.7296]], "relaxed_in": "r²SCAN", "starting_structure": "a calculated one from the Materials Project"}, "ground_state": {"method": "r²SCAN", "program": "dft", "energy_above_hull_meV_per_atom": 0, "magnetic_order": "none"}, "notes_on_the_results": {"notes": ["The bands have a gap of 2.93 eV, against a gap of 2.97 eV without spin–orbit coupling.", "Within 0.3 eV of their top, the valence bands have maxima at Γ (one valley), at Γ (one valley, 0.02 eV lower) and at Γ (one valley, 0.17 eV lower).", "The highest power factor is sought among the dopings of 10¹⁷ to 10²¹ per cm³ that give the coefficient the carriers' own sign, and leave the Fermi level within 0.5 eV of the gap. At 600 and 900 K it is still rising at one of those limits."]}, "run_times": {"this_property": ["r²SCAN+SOC single point with band energies, 3 runs (22 atoms, 75 k-points): from 16 s (bands at 22 k-points) to 57 s (bands at 124 k-points) on 16 vCPUs (AMD EPYC), summing to 2.1 min.", "BoltzTraP2, band interpolation and Boltzmann transport (22 atoms, 28 bands, 235 irreducible k-points): 13 s on 4 vCPUs (AMD EPYC).", "BoltzTraP2, band interpolation and search for valleys (22 atoms, 28 bands, 235 irreducible k-points): 3 s on 4 vCPUs (AMD EPYC).", "Together these used 35 vCPU-minutes."]}}